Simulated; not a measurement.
{"formula": "Pt6Cu2Al", "space_group": "P4_2/mnm", "property": "relaxed structure and formation energy", "method": {"name": "r²SCAN", "program": "our DFT code", "known_error": "On alloys and other crystals with few anions or none in our tests, it missed measured formation enthalpies by 0.05 eV per atom and volumes by 1.5% on average. Its competing phases and elements may have used any of our builds. Put on one zero, their energies agreed within 0.13 meV per atom in nine of ten, but about one magnetic run in fifty ended in another state."}, "notes": ["A learned potential took the relaxation's first steps, and DFT finished it. No distortion of lower symmetry was looked for, except any that an order of spins or orbitals brings, so the crystal may be unstable against one.", "The values with spin–orbit coupling rest on a further run, with no atom moved. All the others leave it out. In our tests on six compounds, our DFT code and VASP differed by 0.01 eV per atom on average in the coupling's effect on the formation energy.", "The hull is built from a list of measured and predicted phases of these elements, in the same method. Most of those were relaxed by a learned potential and then loosely by DFT, which in a few left the potential's cell as it was.", "In our tests the cohesive energies of 22 transition metals missed by 0.4 eV per atom on average, and a compound carries its elements' errors in proportion.", "The states at the Fermi level are averaged over about 0.1 eV.", "A label such as Pt1 counts that element's sites, in the structure's order.", "The formation energy is relative to fcc Pt, fcc Cu and fcc Al.", "Our list of phases has no other structure of this formula, so none was compared."], "values": {"formation_energy_eV_per_atom": -0.417, "energy_above_hull_meV_per_atom": 3, "cohesive_energy_eV_per_atom": 5.47, "band_gap_eV": 0.0, "states_at_fermi_level_per_eV_per_atom": 0.5, "unenhanced_sommerfeld_coefficient_mJ_per_K2_per_mol_of_atoms": 1.19, "density_g_per_cm3": 17.22, "volume_Å3_per_atom": 14.19, "magnetic_order": "none", "formation_energy_with_spin_orbit_eV_per_atom": -0.395, "band_gap_with_spin_orbit_eV": 0.0, "states_at_fermi_level_with_spin_orbit_per_eV_per_atom": 0.51, "dimensions_of_bonding": 3, "is_polar": false, "nearest_neighbours_Å": {"Pt–Al": 2.57, "Pt–Cu": 2.65}, "neighbours": {"Pt1": "2 Al at 2.57 Å, 4 Cu (2 at 2.66 and 2 at 2.78 Å) and 6 Pt (4 at 2.74 and 2 at 2.79 Å) [cuboctahedron]", "Pt2": "1 Al at 2.62 Å, 3 Cu (1 at 2.65 and 2 at 2.66 Å) and 8 Pt at 2.74 to 2.84 Å [cuboctahedron]", "Cu": "10 Pt (2 at 2.65, 6 at 2.66 and 2 at 2.78 Å) and 2 Al at 2.85 Å [cuboctahedron]", "Al": "8 Pt (4 at 2.57 and 4 at 2.62 Å) and 4 Cu at 2.85 Å [cuboctahedron]"}, "shortest_distances_of_other_pairs_Å": {"Cu–Cu": 3.92, "Al–Al": 3.92}, "lowest_mixture_of_other_formulas": [{"formula": "Pt3Al", "space_group": "P4/mbm", "share_of_atoms": 0.444, "formation_energy_eV_per_atom": -0.736, "structure_is_from": "the Materials Project"}, {"formula": "PtCu", "space_group": "R-3m", "share_of_atoms": 0.333, "formation_energy_eV_per_atom": -0.184, "structure_is_from": "the Materials Project"}, {"formula": "Pt3Cu", "space_group": "Cmmm", "share_of_atoms": 0.222, "formation_energy_eV_per_atom": -0.141, "structure_is_from": "Alexandria"}], "energy_above_that_mixture_meV_per_atom": 3}, "structure": {"cell": {"a": 8.073, "c": 3.921}, "sites": [["Pt", "4f", 0.3549, 0.3549, 0], ["Pt", "8i", 0.0103, 0.3245, 0], ["Cu", "4g", 0.3182, 0.6818, 0], ["Al", "2a", 0, 0, 0]], "relaxed_in": "r²SCAN", "before_relaxation": {"source": "a calculated one from the Alexandria database", "space_group": "P4_2/mnm", "cell": {"a": 8.142, "c": 3.967}, "sites": [["Pt", "4f", 0.3553, 0.3553, 0], ["Pt", "8i", 0.0109, 0.3247, 0], ["Cu", "4g", 0.3175, 0.6825, 0], ["Al", "2a", 0, 0, 0]]}}, "notes_on_the_results": {"notes": ["The relaxed crystal is itself among the listed phases, one from Alexandria.", "No lower state came from starting with parallel spins."]}, "run_times": {"relaxation_and_ground_state": ["The learned potential PET-MAD, first guess at the structure, which DFT may not use (18 atoms): 14 s on 4 vCPUs (AMD EPYC).", "Our DFT code, r²SCAN single point, 5 runs (18 atoms): from 15 s (126 k-points, light settings) to 70 s (126 k-points, spin-polarised, light settings) on 4 vCPUs, summing to 2.5 min.", "Our DFT code, r²SCAN relaxation (18 atoms, 160 k-points, 5 steps): 28 s on 4 vCPUs (AMD EPYC 9R45).", "Our DFT code, r²SCAN single point with band energies (18 atoms, 180 k-points, bands at 109 k-points): 37 s on 4 vCPUs (Intel Xeon 6975P-C).", "Our DFT code, r²SCAN single point with density of states (18 atoms, 108 k-points, 864-point k-mesh for the density of states): 33 s on 4 vCPUs (AMD EPYC).", "Our DFT code, r²SCAN+SOC single point with density of states (18 atoms, 108 k-points, 864-point k-mesh for the density of states): 51 s on 16 vCPUs (AMD EPYC).", "Together these used 31 vCPU-minutes."]}}